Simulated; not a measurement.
{"formula": "LaBi3Ti3O12", "space_group": "Pc", "property": "elastic stiffness", "method": {"name": "r²SCAN, from the stresses under strains of about 1% with the atoms relaxed, at 0 K", "program": "dft", "known_error": "In our tests of r²SCAN on semiconductors and insulators without moments, the bulk modulus was typically 6% from the measured one (167 crystals), and the shear modulus 4%, mostly too high (57)."}, "notes": ["The constants are the independent ones, in Voigt's notation, with x along a and y in the plane of a and b.", "The first three moduli are a polycrystal's, as Hill's means of Reuss's and Voigt's bounds, and they give the sound speeds and the Debye temperature. The hydrostatic bulk modulus is a single crystal's, in the limit of zero pressure. The minimum conductivity is Cahill's estimate of what vibrations alone would carry in the same solid fully disordered, at high temperature, and isn't the crystal's.", "An elastically stable crystal can still have unstable vibrations.", "The values leave out spin–orbit coupling."], "values": {"bulk_modulus_GPa": 91.2, "shear_modulus_GPa": 60.4, "young_modulus_GPa": 148, "poisson_ratio": 0.23, "elastically_stable": true, "elastic_constants_GPa": {"C11": 132, "C12": 67.7, "C13": 54.1, "C22": 213, "C23": 25.7, "C33": 188, "C44": 61.0, "C55": 57.4, "C66": 66.0, "C15": -7.5, "C25": 6.6, "C35": -4.6, "C46": -0.7}, "density_g_per_cm3": 7.5, "hydrostatic_bulk_modulus_GPa": 90.4, "bulk_modulus_bounds_GPa": [90.4, 92.0], "shear_modulus_bounds_GPa": [58.3, 62.6], "universal_anisotropy_index": 0.39, "bulk_over_shear_modulus": 1.51, "young_moduli_along_x_y_z_GPa": [97.8, 176, 166], "linear_compressibilities_along_x_y_z_per_TPa": [4.74, 2.74, 3.59], "longitudinal_sound_speed_km_per_s": 4.79, "transverse_sound_speed_km_per_s": 2.84, "mean_sound_speed_km_per_s": 3.14, "debye_temperature_K": 400, "minimum_lattice_thermal_conductivity_W_per_m_K": 1.1}, "structure": {"cell": {"a": 16.846, "b": 5.402, "c": 5.427, "beta": 98.96}, "sites": [["La", "2a", 0.0004, 0.2475, -0.0105], ["Bi", "2a", 0.2645, 0.2603, 0.1835], ["Bi", "2a", 0.5552, 0.2296, 0.3373], ["Bi", "2a", 0.7089, 0.2717, 0.917], ["Ti", "2a", 0.129, 0.2508, 0.5686], ["Ti", "2a", 0.388, 0.2464, 0.6951], ["Ti", "2a", 0.8743, 0.2514, 0.4296], ["O", "2a", 0.0153, 0.2063, 0.4981], ["O", "2a", 0.1158, 0.4556, 0.2483], ["O", "2a", 0.141, 0.0432, 0.8481], ["O", "2a", 0.2478, 0.319, 0.5858], ["O", "2a", 0.3533, 0.0283, 0.9398], ["O", "2a", 0.3766, 0.4522, 0.375], ["O", "2a", 0.4922, 0.1967, 0.7401], ["O", "2a", 0.6311, 0.4911, 0.6027], ["O", "2a", 0.6314, 0.0095, 0.1016], ["O", "2a", 0.7688, 0.3006, 0.3683], ["O", "2a", 0.8901, 0.0072, 0.178], ["O", "2a", 0.9074, 0.4961, 0.6953]], "relaxed_in": "r²SCAN", "starting_structure": "a calculated one from the Materials Project"}, "ground_state": {"method": "r²SCAN", "program": "dft", "energy_above_hull_meV_per_atom": 0, "magnetic_order": "none"}, "notes_on_the_results": {"notes": ["The remaining notes are on the crystal's structure and ground state.", "Without spin–orbit coupling, a wide gap in r²SCAN of an oxide of Bi is typically within about 10% of the measured edge of absorption."]}, "run_times": {"this_property": ["r²SCAN relaxation in a fixed cell for the elastic constants, 9 runs (38 atoms, 50 k-points): from 61 s (6 steps) to 4.8 min (10 steps) on 16 vCPUs, summing to 23 min."]}}